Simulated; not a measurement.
{"formula": "C34H42Si4", "space_group": "P-1", "property": "band gap", "method": {"name": "HSE06, without phonons or spin–orbit coupling, but for the values that name the coupling", "program": "dft", "known_error": ""}, "notes": ["Coordinates of k are in the reciprocal axes of the conventional cell."], "caution": "The crystal's structure or ground state is in some doubt; see the notes after the results.", "structure": {"cell": {"a": 5.644, "b": 11.082, "c": 13.824, "alpha": 99.89, "beta": 93.33, "gamma": 103.6}, "sites": [["Si", "2i", 0.1702, 0.1129, 0.2162], ["Si", "2i", 0.1962, 0.696, 0.3873], ["C", "2i", 0.0158, 0.4057, 0.0563], ["C", "2i", 0.0156, 0.3258, 0.7234], ["C", "2i", 0.0048, 0.7007, 0.4932], ["C", "2i", 0.0389, 0.311, 0.1099], ["C", "2i", 0.0878, 0.9742, 0.7244], ["C", "2i", 0.0732, 0.2298, 0.1546], ["C", "2i", 0.1965, 0.6096, 0.0085], ["C", "2i", 0.182, 0.341, 0.7881], ["C", "2i", 0.2124, 0.515, 0.0656], ["C", "2i", 0.2696, -0.0019, 0.1214], ["C", "2i", 0.3413, 0.5604, 0.3825], ["C", "2i", 0.3978, 0.7167, 0.0182], ["C", "2i", 0.3856, 0.3594, 0.8584], ["C", "2i", 0.3998, 0.2674, 0.9176], ["C", "2i", 0.4242, 0.5332, 0.1309], ["C", "2i", 0.4322, 0.201, 0.3102], ["C", "2i", 0.4334, 0.8476, 0.3973], ["H", "2i", -0.0827, 0.7794, 0.4986], ["H", "2i", 0.0417, 0.057, 0.7028], ["H", "2i", 0.1396, 0.3866, 0.5165], ["H", "2i", 0.127, 0.9152, 0.6587], ["H", "2i", 0.1323, 0.9589, 0.0577], ["H", "2i", 0.2105, 0.4704, 0.3517], ["H", "2i", 0.1159, 0.7105, 0.5628], ["H", "2i", 0.2558, 0.0079, 0.7749], ["H", "2i", 0.2466, 0.1855, 0.9113], ["H", "2i", 0.2987, 0.9187, 0.1538], ["H", "2i", 0.4977, 0.5708, 0.3391], ["H", "2i", 0.4079, 0.5572, 0.4577], ["H", "2i", 0.387, 0.7864, 0.9731], ["H", "2i", 0.3798, 0.2738, 0.3624], ["H", "2i", 0.4412, 0.0416, 0.0943], ["H", "2i", 0.3505, 0.9278, 0.4008], ["H", "2i", 0.436, 0.4615, 0.1739], ["H", "2i", 0.4389, 0.1346, 0.5363], ["H", "2i", 0.4113, 0.7533, 0.7249], ["H", "2i", 0.492, 0.1361, 0.3518], ["H", "2i", 0.5395, 0.8445, 0.3337]], "relaxed_in": "r²SCAN+rVV10", "starting_structure": "a measured one from the Crystallography Open Database"}, "values": {"band_gap_eV": 1.75, "gap_type": "indirect", "valence_top_at": "zone-boundary point k = (0, 0.5, 0)", "conduction_bottom_at": "zone-boundary point k = (0.5, −0.5, 0)", "least_direct_gap_eV": 1.85, "least_direct_gap_at": "zone-boundary point k = (0.5, −0.5, 0)", "band_gap_with_spin_orbit_eV": 1.75}, "ground_state": {"method": "r²SCAN+rVV10", "program": "dft", "energy_above_hull_meV_per_atom": 175, "band_gap_eV": 1.29, "magnetic_order": "none"}, "notes_on_the_results": {"notes": ["Spin–orbit coupling doesn't change the gap in r²SCAN on this structure, and so is taken not to change HSE06's.", "The remaining notes are on the crystal's structure and ground state.", "The crystal's relaxation moved far from the starting structure.", "Its volume ends 10% smaller and its cell's a ends 7% shorter than in the measured structure from which it began. The calculation leaves out thermal and zero-point expansion."]}, "run_times": {"this_property": ["HSE06 single point with band energies (80 atoms, 8 k-points, bands at 4 k-points): 36 s on 32 vCPUs (Intel Xeon).", "r²SCAN single point, 2 runs (80 atoms): 5 s (16 k-points) and 58 s (56 k-points) on 16 vCPUs.", "r²SCAN single point with band energies, 2 runs (80 atoms, 16 k-points): 22 s (bands at 86 k-points) and 36 s (bands at 52 k-points) on 16 vCPUs.", "r²SCAN+SOC single point with band energies (80 atoms, 16 k-points, with a search for the band edges over many further k-points): 26 s on 16 vCPUs (AMD EPYC).", "Together these used 58 vCPU-minutes.", "Of these, the runs added for a study of the band edges with spin–orbit coupling (methods run: r²SCAN, r²SCAN+SOC) used 39 vCPU-minutes.", "A calculation may also rest on runs that weren't added for it."]}}